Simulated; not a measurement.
{"formula": "CaPu(PO4)2", "space_group": "C2/m", "property": "relaxed structure and formation energy", "method": {"name": "r²SCAN", "program": "dft", "known_error": "On compounds of Pa to Cm in our tests, with or without rVV10, it missed over 50 measured formation enthalpies by 0.07 to 0.08 eV per atom and 147 volumes by 2.2% on average."}, "notes": ["A learned potential took the relaxation's first steps, and DFT finished it. No distortion of lower symmetry was looked for, except any that an order of spins or orbitals brings, so the crystal may be unstable against one.", "The hull is built from a list of measured and predicted phases of these elements, in the same method. Most of those were relaxed by a learned potential and then loosely by DFT, which in a few left the potential's cell as it was.", "In our tests the cohesive energies of Th to Cm missed by up to 1 eV per atom.", "The density takes Pu's mass number as 244.", "A label such as O1 counts that element's sites, in the structure's order.", "Through its 6 O, Ca shares edges with 2 Pu, and corners with 6 P. Through its 6 O, Pu shares edges with 2 Ca, and corners with 6 P. Through its 4 O, P shares corners with 3 Ca and 3 Pu.", "A partly filled 5f shell has several states in r²SCAN, and a calculation can end in one that is up to 0.1 eV per atom above the lowest, with another gap and another ranking of the magnetic orders.", "The moments on plutonium are the spins alone, without the orbital moment, which opposes the spin and is usually as large or larger. The real moments on plutonium, and their order, may be quite different, or they may vanish.", "Plutonium has no stable isotope, so this crystal is radioactive.", "r²SCAN can choose the wrong magnetic order, or give one to a crystal that really has none."], "caution": "Some of these results are doubtful; see the notes after them.", "structure": {"cell": {"a": 7.931, "b": 5.336, "c": 7.631, "beta": 89.8}, "sites": [["Ca", "2a", 0, 0, 0], ["Pu", "2c", 0, 0, 0.5], ["P", "4i", 0.3755, 0, 0.7486], ["O", "4i", 0.27, 0, 0.5771], ["O", "4i", 0.2801, 0, 0.9178], ["O", "8j", 0.0132, 0.26, 0.2634]], "relaxed_in": "r²SCAN", "before_relaxation": {"source": "a calculated one from the Open Quantum Materials Database", "space_group": "C2/m", "cell": {"a": 8.177, "b": 5.428, "c": 7.407, "beta": 90.36}, "sites": [["Ca", "2a", 0, 0, 0], ["Pu", "2c", 0, 0, 0.5], ["P", "4i", 0.3659, 0, 0.7476], ["O", "4i", 0.2646, 0, 0.5688], ["O", "4i", 0.2703, 0, 0.9201], ["O", "8j", 0.0235, 0.2639, 0.2624]]}}, "values": {"formation_energy_eV_per_atom": -2.957, "energy_above_hull_meV_per_atom": 67, "cohesive_energy_eV_per_atom": 5.86, "band_gap_eV": 1.26, "gap_is_direct": false, "least_direct_gap_eV": 1.31, "density_g_per_cm3": 4.88, "volume_Å3_per_atom": 13.46, "magnetic_order": "ferromagnetic", "kind_of_order_is_decided_in_this_method": false, "net_moment_μB_per_formula_unit": 4.0, "dimensions_of_bonding": 3, "is_polar": false, "nearest_neighbours_Å": {"P–O": 1.49, "Pu–O": 2.22, "Ca–O": 2.31}, "neighbours": {"Ca": "6 O (2 at 2.31 and 4 at 2.45 Å) [4 more O at 3.25 Å]", "Pu": "6 O (2 at 2.22 and 4 at 2.28 Å) [PuO₆ octahedron, angles 75 to 105°]", "P": "4 O (1 at 1.49 and 3 at 1.56 Å)", "O1": "1 P at 1.56 Å and 1 Pu at 2.22 Å", "O2": "1 P at 1.49 Å and 1 Ca at 2.31 Å", "O3": "1 P at 1.56 Å, 1 Pu at 2.28 Å and 1 Ca at 2.45 Å"}, "shortest_distances_of_other_pairs_Å": {"Ca–Pu": 3.82}, "lowest_mixture_of_other_formulas": [{"formula": "Pu2O(PO4)2", "space_group": "Cmce", "share_of_atoms": 0.542, "formation_energy_eV_per_atom": -2.954, "structure_is_by_analogy": true}, {"formula": "Ca2P2O7", "space_group": "P4_1", "share_of_atoms": 0.458, "formation_energy_eV_per_atom": -3.003}], "energy_above_that_mixture_meV_per_atom": 20}, "notes_on_the_results": {"notes": ["The formation energy is relative to fcc Ca, distorted δ-Pu (not its usual form, antiferromagnetic in r²SCAN, unlike the real metal), black P (measured enthalpies usually start from red P or else from white P, which lies higher) and O₂ molecules.", "The crystal lies 67 meV per atom above another structure of this formula, one from Alexandria in space group I-4m2. That structure has a formation energy of −3.024 eV per atom and 12.3 Å³ per atom, and is listed with 12 atoms in its primitive cell. On its own mesh of k-points, that structure's gap is 1.6 eV in r²SCAN (a full calculation may find another magnetic order, and a gap that differs by about 1 eV).", "The magnetic order is undecided, since the states that were compared may fill their orbitals differently.", "The band gap is indirect, from Γ to the zone-boundary point k = (1, 0, 0.5). Both edges of the gap belong to the majority spin. The least direct gap within one spin lies at Γ. r²SCAN puts the filled 5f levels of plutonium too high and the empty ones too low, so the real gap may be much wider than r²SCAN's, as it was by 1.5 to 2 eV in our tests of three dioxides. Here k is in the reciprocal axes of the conventional cell.", "Its bands and formation energy have no values with spin–orbit coupling, since the further runs for that didn't find the crystal's gap again, even without the coupling. In r²SCAN their gaps are 1.31 eV with it and 1.13 eV without it, on their own k-mesh."]}, "run_times": {"relaxation_and_ground_state": ["The learned potential PET-OMat, first guess at the structure, which DFT may not use (12 atoms): 12 s on 4 vCPUs (AMD EPYC).", "r²SCAN single point, 9 runs (spin-polarised): from 26 s (12 atoms, 63 k-points, light settings) to 60 s (24 atoms, 30 k-points, light settings) on 4 vCPUs (Intel Xeon), summing to 5.4 min.", "r²SCAN single point, 7 runs (spin-polarised): from 10 s (24 atoms, 32 k-points, light settings) to 79 s (24 atoms, 128 k-points) on 16 vCPUs, summing to 4.7 min.", "r²SCAN relaxation, 4 runs (spin-polarised): from 51 s (12 atoms, 48 k-points, 10 steps) to 3.5 min (24 atoms, 30 k-points, 8 steps) on 16 vCPUs, summing to 6.6 min.", "r²SCAN single point with band energies, 3 runs (12 atoms, 48 k-points, bands at 125 k-points, spin-polarised): 9 to 29 s each on 16 vCPUs, summing to 61 s.", "r²SCAN single point with band energies, 2 runs (12 atoms, 48 k-points, spin-polarised): 38 s (bands at 13 k-points) and 57 s (bands at 36 k-points) on 4 vCPUs (Intel Xeon).", "r²SCAN+SOC single point with band energies (12 atoms, 48 k-points, bands at 13 k-points): 36 s on 16 vCPUs (AMD EPYC).", "Together these used 3.9 vCPU-hours."]}}